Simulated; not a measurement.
{"formula": "SrBi2O6", "space_group": "P-31m", "property": "phonon spectrum", "method": {"name": "harmonic phonons by finite displacements in r²SCAN", "program": "The DFT code for the forces and phonopy 4.13 for the interpolation, with our own scripts for the force constants and sums", "known_error": "In our tests of r²SCAN on insulators without moments, the highest optical frequency at Γ, without any longitudinal shift, was typically 1.3% from the measured one (91 crystals) and the entropy at 298 K 1.2% (62), with nine in ten within about 6 and 4%, but one soft polar mode was 30% too low."}, "notes": ["The force constants are from frozen waves at 4 distinct wavevectors, on a superlattice that is at least 10 Å across.", "The LO–TO splitting is from Born charges and ε∞ found by perturbation theory with r²SCAN.", "The optical frequencies at Γ are without the shift of the longitudinal modes.", "The sums over the modes are given whether or not the crystal survives to each temperature, and leave out anharmonicity and thermal expansion.", "An instability between the calculated wavevectors could be missed, as could a weak one to a uniform strain.", "The Debye temperature is that of a Debye spectrum with the same mean frequency, and can lie far from the usual one, which rests on the sound waves.", "The dispersion's lines are in the reciprocal axes of the conventional cell, and run from Γ up to the wave that doubles the primitive cell. A point with * is interpolated, which is least sure for the lowest branches, and can make a real mode imaginary. At ζ = 0 the longitudinal modes have their shift for that direction.", "The vibrations are calculated without spin–orbit coupling, which can shift them with such heavy atoms.", "The remaining notes are on the crystal's structure and ground state.", "The gap in r²SCAN is typically 20 to 30% too narrow, by our tests."], "caution": "The crystal's structure or ground state is in some doubt; see the notes after the results.", "values": {"has_imaginary_modes": false, "highest_frequency_cm-1": 594, "optical_frequencies_at_gamma_cm-1": [84, 121, 121, 122, 174, 174, 216, 218, 218, 237, 237, 265, 427, 427, 440, 440, 483, 483, 487, 495, 567, 568, 568, 577], "highest_longitudinal_frequency_at_gamma_cm-1": 583, "frequencies_at_zone_boundary_cm-1": {"L": [35, 54, 80, 107, 118, 118, 131, 159, 167, 188, 208, 208, 217, 260, 312, 418, 421, 465, 481, 486, 513, 515, 524, 543, 577, 579, 588], "M": [49, 63, 75, 94, 104, 128, 145, 161, 162, 194, 200, 224, 227, 252, 301, 418, 422, 470, 477, 487, 488, 517, 544, 567, 571, 579, 583], "A": [51, 51, 72, 92, 108, 108, 154, 154, 167, 216, 216, 227, 246, 250, 250, 418, 418, 447, 447, 488, 488, 502, 563, 565, 565, 574, 577]}, "dispersion_cm-1": {"(ζ, 0, 0)": {"ζ = 0": [0, 0, 0, 84, 121, 122, 127, 174, 174, 216, 218, 218, 237, 265, 285, 427, 427, 440, 483, 483, 487, 495, 567, 568, 568, 577, 583], "ζ = 1/4*": [34, 40, 78, 85, 113, 115, 123, 167, 177, 207, 208, 223, 244, 247, 294, 424, 426, 448, 480, 488, 496, 497, 559, 567, 571, 574, 586], "ζ = 1/2": [49, 63, 75, 94, 104, 128, 145, 161, 162, 194, 200, 224, 227, 252, 301, 418, 422, 470, 477, 487, 488, 517, 544, 567, 571, 579, 583]}, "(ζ, ζ, 0)": {"ζ = 0": [0, 0, 0, 84, 121, 122, 127, 174, 174, 216, 218, 218, 237, 265, 285, 427, 427, 440, 483, 483, 487, 495, 567, 568, 568, 577, 583], "ζ = 1/3*": [67, 67, 80, 93, 93, 128, 151, 151, 165, 202, 202, 222, 232, 232, 307, 400, 451, 470, 470, 486, 486, 524, 550, 550, 575, 581, 581], "ζ = 1/2": [49, 63, 75, 94, 104, 128, 145, 161, 162, 194, 200, 224, 227, 252, 301, 418, 422, 470, 477, 487, 488, 517, 544, 567, 571, 579, 583]}, "(0, 0, ζ)": {"ζ = 0": [0, 0, 0, 84, 121, 121, 160, 174, 174, 217, 218, 218, 237, 237, 265, 427, 427, 440, 440, 483, 483, 495, 567, 568, 568, 574, 577], "ζ = 1/4*": [34, 34, 49, 88, 115, 115, 164, 164, 165, 216, 216, 218, 245, 245, 258, 422, 422, 445, 445, 485, 485, 498, 565, 567, 567, 574, 577], "ζ = 1/2": [51, 51, 72, 92, 108, 108, 154, 154, 167, 216, 216, 227, 246, 250, 250, 418, 418, 447, 447, 488, 488, 502, 563, 565, 565, 574, 577]}}, "density_of_states": {"bin_width_cm-1": 40, "percent_of_modes": [1, 9, 11, 7, 8, 11, 4, 3, 0, 0, 6, 7, 13, 6, 13]}, "mean_frequency_cm-1": 314, "mean_frequency_by_element_cm-1": {"Sr": 121, "Bi": 152, "O": 400}, "debye_temperature_of_the_mean_frequency_K": 602, "widest_gap_cm-1": 80, "branch_groups": [{"branches": 15, "range_cm-1": [0, 318], "kinetic_energy_percent": {"O": 43, "Bi": 37, "Sr": 20}}, {"branches": 12, "range_cm-1": [398, 594], "kinetic_energy_percent": {"O": 96}}], "zero_point_energy_meV_per_atom": 58.4, "vibrational_free_energy_meV_per_atom": {"50 K": 58, "100 K": 55, "200 K": 43, "298 K": 23, "600 K": -77, "1000 K": -266}, "vibrational_entropy_J_per_K_mol_atoms": {"50 K": 2.6, "100 K": 7.4, "200 K": 16.3, "298 K": 23.5, "600 K": 38.9, "1000 K": 51.2}, "isochoric_heat_capacity_J_per_K_mol_atoms": {"50 K": 4.5, "100 K": 9.6, "200 K": 16.3, "298 K": 20.0, "600 K": 23.5, "1000 K": 24.4}, "isochoric_specific_heat_at_298_K_J_per_g_K": 0.299, "mean_on_site_force_constant_N_per_m": {"Sr": 87, "Bi": 463, "O": 174}, "rms_displacement_along_one_axis_at_298_K_Å": {"Sr": 0.094, "Bi": 0.079, "O": 0.102}, "rms_displacement_along_one_axis_at_0_K_Å": {"Sr": 0.042, "Bi": 0.03, "O": 0.06}, "rms_displacement_by_axis_at_298_K_Å": {"Sr": {"c": 0.083, "perpendicular to c": 0.1}, "Bi": {"c": 0.093, "perpendicular to c": 0.07}, "O": {"c": 0.106, "perpendicular to c": 0.1}}}, "structure": {"cell": {"a": 5.571, "c": 5.369}, "sites": [["Sr", "1a", 0, 0, 0], ["Bi", "2d", "1/3", "2/3", 0.5], ["O", "6k", 0.3706, 0, 0.2831]], "relaxed_in": "r²SCAN", "starting_structure": "a measured one from the Crystallography Open Database"}, "ground_state": {"method": "r²SCAN", "program": "dft", "energy_above_hull_meV_per_atom": 21, "magnetic_order": "none"}, "notes_on_the_results": {"notes": ["The zone's boundary is listed only where a wave doubles the cell. The softest mode there has 59% of its kinetic energy on Bi, 30% on Sr and 10% on O. Sr moves furthest.", "The remaining notes are on the crystal's structure and ground state.", "Learned potentials relaxed some other structures of this formula and put them higher, and DFT didn't calculate them, so one may still be lower."]}, "run_times": {"this_property": ["r²SCAN single point, 9 runs (9 atoms, 192 k-points): 7 to 19 s each on 4 vCPUs (AMD EPYC), summing to 2.4 min.", "r²SCAN single point, 20 runs (18 atoms, 96 k-points): 9 to 19 s each on 16 vCPUs (AMD EPYC), summing to 4.5 min.", "r²SCAN DFPT permittivity and Born charges with their ground state (9 atoms, 5×5×5 k-mesh, further k-points of its own for the field's response): 9 s on 16 vCPUs (AMD EPYC).", "phonopy, phonon spectrum and thermal properties from given force constants (9 atoms): 3 s on 4 vCPUs (Intel Xeon).", "phonopy, phonon density of states from given force constants (9 atoms): 2 s on 4 vCPUs (AMD EPYC).", "phonopy, phonon dispersion from given force constants (9 atoms): 2 s on 4 vCPUs (AMD EPYC).", "Together these used 85 vCPU-minutes."]}}